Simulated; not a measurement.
{"formula": "KMgF3", "space_group": "Pm-3m", "property": "the elastic constants, and the bulk, shear and Young's moduli", "method": {"name": "small strains, starting from the crystal as relaxed in PBEsol", "program": "our DFT code", "run_in": "PBEsol", "as_run": ["Our DFT code strained the relaxed crystal, in PBEsol."], "in_general": "The cell is strained slightly along each independent direction, its atoms are relaxed, and the elastic constants are read from the stresses, in the ground state's own method and magnetic order. The moduli are Hill's means for a dense polycrystal at 0 K. They say how a perfect crystal gives at first, and nothing of when it yields or breaks. Our DFT code, VASP or ABINIT gives the forces and stresses, and our own scripts fit the constants to them. Outside our DFT code they also relax the atoms, and they correct VASP's stress for its cutoff."}, "notes": ["Our DFT code strained the relaxed crystal, in PBEsol."], "structure": {"cell": {"a": 3.991}, "sites": [["K", "1a", 0, 0, 0], ["Mg", "1b", 0.5, 0.5, 0.5], ["F", "3c", 0, 0.5, 0.5]], "relaxed_in": "PBEsol", "starting_structure": "a measured one from the Crystallography Open Database"}, "values": {"bulk_modulus_in_GPa": 72, "shear_modulus_in_GPa": 47, "Young's_modulus_in_GPa": 116}, "notes_on_the_results": {"notes": ["Elastic constants in GPa (atoms relaxed under strains of about 1%): C₁₁ = 138, C₁₂ = 39.5, C₄₄ = 45.2.", "A polycrystal, by Hill's mean: bulk modulus 72.4 GPa, shear modulus 46.8 GPa, Young's modulus 116 GPa, Poisson's ratio 0.23."]}, "run_times": {"this_calculation": ["Our DFT code, PBEsol relaxation in a fixed cell for the elastic constants, 2 runs (5 atoms, 250 k-points, 1 step): 1 s each on 4 vCPUs (AMD EPYC)."]}}